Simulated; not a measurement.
{"reaction": "Zn(MeCp)2 → Zn(MeCp) + MeCp", "what": "Loss of MeCp from bis(methylcyclopentadienyl)zinc as a radical, in the gas", "ligands": {"MeCp": "methylcyclopentadienyl"}, "about": "Each species is calculated as one uncharged molecule in vacuum, in its lowest form found, whatever its form in a real solid, liquid or vapour. Molecules are chosen to fill series, and some have never been made.", "series": ["Loss of MeCp from M(MeCp)2 as a radical, in the gas", "Loss of X from ZnX2 as a radical, in the gas"], "method": {"program": "The DFT code, in Gaussian basis sets, with all electrons and scalar relativity (X2C).", "structures": "Shapes, conformers and spins were searched with the learned potential OrbMol-v2. The lowest few of each spin were then relaxed in PBE0-D3(BJ), which also gave the harmonic vibrations. That used x2c-TZVPPall on C and H, and the energies' basis on other atoms.", "energies": "Single points on those structures, each with a search for lower electronic states, in x2c-TZVPPall (quadruple zeta from K on) with added diffuse functions, and with no counterpoise correction. Open shells are unrestricted, and so is a singlet where that lowers it. Each species has the spin that is lowest in ωB97M-V, which is the main method. ωB97M(2) is a double hybrid.", "CCSD(T)": "On restricted Hartree–Fock orbitals, in x2c-TZVPPall, plus MP2's change on going to x2c-QZVPPall with added diffuse functions. Hf to Hg instead have cc-pwCVTZ-PP and cc-pwCVQZ-PP, with core potentials. The valence is correlated, with any shells just under it, and the rest is frozen. It isn't extrapolated to a complete basis.", "thermal_terms": "An ideal gas at 1 bar, of rigid rotors with PBE0-D3(BJ)'s unscaled harmonic vibrations. The entropy of modes under about 100 cm⁻¹ is damped by Grimme's formula. Only one conformer counts, so entropies and free energies of floppy molecules are rough. All the methods share these terms, and the spin–orbit shift.", "charges_and_bond_orders": "Intrinsic charges and spin populations come from the DFT code's own form of intrinsic atomic orbitals, and bond orders are Wiberg–Mayer indices in similar orbitals.", "spin_orbit_coupling": "Only degenerate radicals' first-order lowering is counted, from their PBE0 orbitals, or for a free atom from the DFT code's built-in PBE atom."}, "check_against_measurements": "This reaction counts as unchecked, as the check had too few cases like it. On 36 measured main-group bond enthalpies (nearly all to H, halogens or alkyls, and none of them to Ga or In), ωB97M-V is off by a mean of 10 kJ/mol (3.1%), and passes the marks that were set beforehand.", "check_of_the_search": "Of 139 random reactions that were searched again, with 2.5 times the effort and other random starts, 0 of 263 species and 2 of 32 saddles came out over 4 kJ/mol lower. The largest fall in a barrier was 41 kJ/mol (13%). The reaction enthalpies moved by a mean of 0.1 kJ/mol (0.04%). That leaves out 1 whose repeat hadn't ended.", "products_less_reactants": {"enthalpy_at_298_K_kJ_per_mol": {"ωB97M-V": 240.7, "PBE0-D3(BJ)": 234.2, "r²SCAN-D4": 226.6, "ωB97M(2)": 248.0, "CCSD(T)": 258.7}, "agreement": "The 5 values agree on its sign. They span 32 kJ/mol, or 13% of ωB97M-V's.", "its_parts_kJ_per_mol": {"ωB97M-V electronic energy": 250.9, "spin–orbit shift": 0.0, "PBE0-D3(BJ) zero-point energy": -9.9, "heating to 298 K": -0.3}, "PBE0-D3(BJ)_entropy_at_298_K_J_per_mol_K": 185, "ωB97M-V_Gibbs_energy_at_1_bar_kJ_per_mol": {"298 K": 186, "500 K": 144, "700 K": 103}, "D3(BJ)_dispersion's_part_of_PBE0's_value_kJ_per_mol": 20.0}, "the_broken_bond_in_PBE0-D3(BJ)": {"ligand": "MeCp", "binds": "by 1 of its 5 possible donor atoms", "distances_Å": {"Zn–C": [1.973, 2.609, 2.632, 3.288, 3.294]}, "sum_of_those_bonds'_orders": 0.67, "relaxed_force_constant_N_per_m": 187, "ligand's_intrinsic_charge_e": -0.61, "ligand's_Bader_charge_e": -0.45, "electronic_energy_to_part_the_unrelaxed_fragments_kJ_per_mol": 293, "their_relaxation_afterwards_kJ_per_mol": {"the rest": -3, "the ligand": -45}}, "ceilings_on_the_rate": {"method": "A rough ceiling, as no path was searched: the equilibrium constant, times the rate at which the two products would rejoin if every collision of hard spheres 5 Å across did so, and at most kT/h. A barrier to rejoining, a change of spin or the need to line up makes the real rate lower, perhaps by powers of ten. It's the forward rate alone, in the high-pressure limit, so a small molecule at a reactor's pressure can be far slower, and a surface far faster. The rates aren't checked against measurements, and an error of 10 kJ/mol changes one 8-fold at 300 °C. The methods share their entropies, whose error can be tenfold too, and isn't in the spread.", "200 °C": {"log10_of_the_rate_per_s": {"ωB97M-V": -6.8, "PBE0-D3(BJ)": -6.1, "r²SCAN-D4": -5.3, "ωB97M(2)": -7.6, "CCSD(T)": -8.8}, "spread_across_methods_in_powers_of_ten": 3.5, "in_ωB97M-V": {"set_by": "the products' parting", "ΔH_kJ_per_mol": 239, "log10_of_the_prefactor_of_exp(−ΔH/RT)_per_s": 19.6}}, "300 °C": {"log10_of_the_rate_per_s": {"ωB97M-V": -2.1, "PBE0-D3(BJ)": -1.5, "r²SCAN-D4": -0.8, "ωB97M(2)": -2.8, "CCSD(T)": -3.7}, "spread_across_methods_in_powers_of_ten": 2.9, "in_ωB97M-V": {"set_by": "the products' parting", "ΔH_kJ_per_mol": 238, "log10_of_the_prefactor_of_exp(−ΔH/RT)_per_s": 19.6}}, "400 °C": {"log10_of_the_rate_per_s": {"ωB97M-V": 1.2, "PBE0-D3(BJ)": 1.7, "r²SCAN-D4": 2.3, "ωB97M(2)": 0.6, "CCSD(T)": -0.2}, "spread_across_methods_in_powers_of_ten": 2.5, "in_ωB97M-V": {"set_by": "the products' parting", "ΔH_kJ_per_mol": 237, "log10_of_the_prefactor_of_exp(−ΔH/RT)_per_s": 19.6}}}, "species": [{"species": "Zn(MeCp)2", "name": "bis(methylcyclopentadienyl)zinc", "formula": "C12H14Zn", "spin": "singlet", "starts_relaxed": {"by the learned potential": 32, "by DFT, until clearly higher": 4}, "in_PBE0-D3(BJ)": {"bonds_to_the_centre": [{"ligand": "MeCp", "count": 1, "binds": "by 1 of its 5 possible donor atoms", "distances_Å": {"Zn–C": [1.973, 2.609, 2.632, 3.288, 3.294]}, "sum_of_those_bonds'_orders": 0.67, "relaxed_force_constant_N_per_m": 187, "ligand's_intrinsic_charge_e": -0.61}, {"ligand": "MeCp", "count": 1, "binds": "by 5 of its 5 possible donor atoms", "distances_Å": {"Zn–C": [2.161, 2.21, 2.223, 2.315, 2.321]}, "sum_of_those_bonds'_orders": 0.46, "ligand's_intrinsic_charge_e": -0.84}], "angles_degrees": {"MeCp–Zn–MeCp": [165]}, "centre's_charge_e": {"intrinsic": 1.45, "Bader": 0.94}, "dipole_moment_D": 1.57, "highest_filled_level_eV": -5.69, "orbital_gap_eV": 5.12, "zero_point_energy_kJ_per_mol": 580.8, "entropy_at_298_K_J_per_mol_K": 495, "strongest_harmonic_infrared_bands_[cm⁻¹,km/mol]": [[436, 45], [745, 76], [802, 111], [846, 104], [860, 53]], "atoms_Å": "Zn 0.000 0.000 0.000; C 2.821 -1.664 -0.345; C 1.550 -2.123 -0.122; C 1.113 -3.118 0.897; C 0.673 -1.487 -1.109; C 1.558 -0.698 -1.973; C 2.828 -0.791 -1.479; H 3.687 -1.919 0.252; H 0.811 -4.061 0.430; H 0.258 -2.766 1.481; H 1.922 -3.341 1.594; H -0.181 -2.022 -1.518; H 1.236 -0.140 -2.841; H 3.696 -0.274 -1.863; C 0.628 1.673 1.301; C 0.321 0.628 2.211; C 1.267 -0.008 3.172; C -1.046 0.310 2.041; C -1.593 1.151 1.038; C -0.554 2.006 0.579; H 1.593 2.143 1.184; H 1.437 0.634 4.040; H 0.876 -0.959 3.537; H 2.236 -0.202 2.709; H -1.581 -0.457 2.583; H -2.618 1.160 0.700; H -0.650 2.786 -0.161"}}, {"species": "Zn(MeCp)", "name": "(methylcyclopentadienyl)zinc", "formula": "C6H7Zn", "spin": "doublet", "⟨S²⟩_in_ωB97M-V": 0.751, "starts_relaxed": {"by the learned potential": 24, "by DFT, until clearly higher": 1}, "in_PBE0-D3(BJ)": {"bonds_to_the_centre": [{"ligand": "MeCp", "count": 1, "binds": "by 5 of its 5 possible donor atoms", "distances_Å": {"Zn–C": [2.283, 2.283, 2.283, 2.283, 2.302]}, "sum_of_those_bonds'_orders": 0.44, "ligand's_intrinsic_charge_e": -0.91}], "centre's_charge_e": {"intrinsic": 0.91, "Bader": 0.51}, "centre's_intrinsic_spin_population": 0.9, "dipole_moment_D": 0.36, "highest_filled_level_eV": -5.72, "orbital_gap_eV": 3.07, "zero_point_energy_kJ_per_mol": 289.9, "entropy_at_298_K_J_per_mol_K": 359, "strongest_harmonic_infrared_bands_[cm⁻¹,km/mol]": [[312, 39], [787, 101], [846, 54], [1049, 17], [3043, 37]], "atoms_Å": "Zn 0.000 0.000 0.000; C 1.963 0.975 0.638; C 1.268 0.613 1.821; C 0.846 1.533 2.917; C 1.136 -0.801 1.812; C 1.759 -1.306 0.641; C 2.272 -0.207 -0.086; H 2.232 1.981 0.353; H 1.645 1.648 3.655; H 0.608 2.527 2.535; H -0.032 1.154 3.442; H 0.661 -1.390 2.582; H 1.831 -2.345 0.358; H 2.803 -0.256 -1.024"}}, {"species": "MeCp", "name": "methylcyclopentadienyl radical", "formula": "C6H7", "smiles": "CC1=CC=C[CH]1", "spin": "doublet", "⟨S²⟩_in_ωB97M-V": 0.765}], "run_times": ["search over shapes, conformers and spins, with the learned potential OrbMol-v2, 3 runs (13 to 27 atoms): 31 to 161 s each on 4 vCPUs (AMD EPYC, Intel Xeon).", "PBE0-D3(BJ) relaxations and vibrations, in the DFT code (27 atoms): 500 s on 16 vCPUs (AMD EPYC).", "single points in four functionals, with PBE0's charges and bond orders, in the DFT code (27 atoms): 166 s on 16 vCPUs (AMD EPYC).", "PBE0-D3(BJ) relaxations and vibrations, in the DFT code (14 atoms): 148 s on 8 vCPUs (AMD EPYC).", "single points in four functionals, with PBE0's charges and bond orders, in the DFT code (14 atoms): 77 s on 8 vCPUs (AMD EPYC).", "PBE0-D3(BJ) relaxations and vibrations, in the DFT code (13 atoms): 57 s on 4 vCPUs (AMD EPYC).", "single points in four functionals, with PBE0's charges and bond orders, in the DFT code (13 atoms): 67 s on 4 vCPUs (AMD EPYC).", "CCSD(T) in a triple-zeta basis, and MP2 in a quadruple-zeta one, in the DFT code (27 atoms): 56 s on one H200.", "CCSD(T) in a triple-zeta basis, and MP2 in a quadruple-zeta one, in the DFT code, in which at least one calculation stopped for want of memory (14 atoms): 166 s on 16 vCPUs (AMD EPYC).", "CCSD(T) in a triple-zeta basis, and MP2 in a quadruple-zeta one, in the DFT code (14 atoms): 561 s on 32 vCPUs (AMD EPYC).", "CCSD(T) in a triple-zeta basis, and MP2 in a quadruple-zeta one, in the DFT code (13 atoms): 118 s on 16 vCPUs (AMD EPYC).", "PBE0-D3(BJ) single points of the two unrelaxed fragments, in the DFT code (14 atoms): 11 s on 8 vCPUs (Intel Xeon)."]}